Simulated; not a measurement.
{"formula": "C8H5Br2NO4", "space_group": "P2_1/c", "property": "electric field gradients and quadrupole couplings", "method": {"name": "r²SCAN+rVV10", "program": "dft", "known_error": "In our tests on 74 crystals, 83 quadrupole couplings of various elements lay typically 10% from the measured ones, and within 25% four times in five, though small ones can be far off."}, "notes": ["The gradients are for atoms at rest. Vzz is the tensor's principal value of largest size. A coupling is the size of eQVzz/h, for the isotope's tabulated quadrupole moment Q (Stone, IAEA, INDC(NDS)-0833, 2021). A site's number counts its element's sites in the structure's order.", "Our tests had no ²H, and no ¹⁴N in a molecule. Where water or a CH₃, NH₃ or NH₄ group turns, a measured coupling is an average, and can be far smaller.", "The remaining notes are on the crystal's structure and ground state.", "In a crystal of molecules, the gap in r²SCAN+rVV10 was typically 35 to 45% narrower than by G₀W₀ in our tests."], "caution": "Some of these results are doubtful; see the notes after them.", "values": {"sites": {"C1": {"Vzz_1e21_V_per_m2": -2.6, "asymmetry": 0.7}, "C2": {"Vzz_1e21_V_per_m2": 5.27, "asymmetry": 0.34}, "C3": {"Vzz_1e21_V_per_m2": 2.03, "asymmetry": 0.15}, "C4": {"Vzz_1e21_V_per_m2": -2.38, "asymmetry": 0.42}, "C5": {"Vzz_1e21_V_per_m2": 5.46, "asymmetry": 0.06}, "C6": {"Vzz_1e21_V_per_m2": -2.89, "asymmetry": 0.56}, "C7": {"Vzz_1e21_V_per_m2": -2.6, "asymmetry": 0.93}, "C8": {"Vzz_1e21_V_per_m2": 2.81, "asymmetry": 0.29}, "H1": {"Vzz_1e21_V_per_m2": 2.77, "asymmetry": 0.09, "isotope": "2H", "quadrupole_coupling_size_MHz": 0.192, "highest_NQR_line_MHz": 0.148}, "H2": {"Vzz_1e21_V_per_m2": 2.53, "asymmetry": 0.04, "isotope": "2H", "quadrupole_coupling_size_MHz": 0.175, "highest_NQR_line_MHz": 0.133}, "H3": {"Vzz_1e21_V_per_m2": 2.74, "asymmetry": 0.09, "isotope": "2H", "quadrupole_coupling_size_MHz": 0.189, "highest_NQR_line_MHz": 0.146}, "H4": {"Vzz_1e21_V_per_m2": 2.81, "asymmetry": 0.06, "isotope": "2H", "quadrupole_coupling_size_MHz": 0.194, "highest_NQR_line_MHz": 0.148}, "H5": {"Vzz_1e21_V_per_m2": 2.68, "asymmetry": 0.11, "isotope": "2H", "quadrupole_coupling_size_MHz": 0.185, "highest_NQR_line_MHz": 0.144}, "O1": {"Vzz_1e21_V_per_m2": -20.3, "asymmetry": 0.82, "isotope": "17O", "quadrupole_coupling_size_MHz": 12.6, "highest_NQR_line_MHz": 3.43}, "O2": {"Vzz_1e21_V_per_m2": -22.2, "asymmetry": 0.67, "isotope": "17O", "quadrupole_coupling_size_MHz": 13.7, "highest_NQR_line_MHz": 3.84}, "O3": {"Vzz_1e21_V_per_m2": -18.5, "asymmetry": 0.37, "isotope": "17O", "quadrupole_coupling_size_MHz": 11.5, "highest_NQR_line_MHz": 3.35}, "O4": {"Vzz_1e21_V_per_m2": -21.4, "asymmetry": 0.71, "isotope": "17O", "quadrupole_coupling_size_MHz": 13.3, "highest_NQR_line_MHz": 3.68}, "N": {"Vzz_1e21_V_per_m2": -2.2, "asymmetry": 0.21, "isotope": "14N", "quadrupole_coupling_size_MHz": 1.09, "highest_NQR_line_MHz": 0.872}, "Br1": {"Vzz_1e21_V_per_m2": 80.8, "asymmetry": 0.18, "Vzz_axis": "towards a neighbouring C", "isotope": "79Br", "quadrupole_coupling_size_MHz": 603, "highest_NQR_line_MHz": 303}, "Br2": {"Vzz_1e21_V_per_m2": 80.3, "asymmetry": 0.15, "Vzz_axis": "towards a neighbouring C", "isotope": "79Br", "quadrupole_coupling_size_MHz": 600, "highest_NQR_line_MHz": 301}}}, "structure": {"cell": {"a": 4.29, "b": 17.729, "c": 12.808, "beta": 101.23}, "sites": [["C", "4e", 0.0104, 0.0854, 0.1818], ["C", "4e", 0.0132, 0.0571, 0.8112], ["C", "4e", 0.1179, 0.0177, 0.2313], ["C", "4e", 0.1348, 0.1555, 0.2211], ["C", "4e", 0.1879, 0.2458, 0.603], ["C", "4e", 0.3806, 0.1562, 0.3111], ["C", "4e", 0.3656, 0.0227, 0.3197], ["C", "4e", 0.5014, 0.09, 0.36], ["H", "4e", 0.0826, 0.1905, 0.5846], ["H", "4e", 0.1622, 0.5982, 0.6718], ["H", "4e", 0.1614, 0.2198, 0.0313], ["H", "4e", 0.309, 0.5904, 0.0705], ["H", "4e", 0.438, 0.2404, 0.6399], ["O", "4e", -0.0106, 0.7198, 0.3239], ["O", "4e", 0.2639, 0.0443, 0.5618], ["O", "4e", 0.2957, 0.0699, 0.8305], ["O", "4e", 0.31, 0.6024, 0.8592], ["N", "4e", 0.4798, 0.5461, 0.8761], ["Br", "4e", 0.2933, 0.5867, 0.4467], ["Br", "4e", 0.5389, 0.2493, 0.3682]], "relaxed_in": "r²SCAN+rVV10", "starting_structure": "a measured one from the Crystallography Open Database"}, "ground_state": {"method": "r²SCAN+rVV10", "program": "dft", "energy_above_hull_meV_per_atom": 495, "magnetic_order": "none"}, "notes_on_the_results": {"notes": ["By Löwdin's projections, Br1's p orbital along the axis of Vzz holds 1.16 electrons, and the two across it 1.93 each on average; Br2's p orbital along the axis of Vzz holds 1.16 electrons, and the two across it 1.93 each on average. These counts move charge from anions to cations, so they compare only between sites with like neighbours, and to about 0.03 electron. In our tests such counts followed large changes of a gradient, but not always those of about 10%.", "Where the asymmetry is near 1, Vzz's sign and axis say little.", "The remaining notes are on the crystal's structure and ground state.", "Its volume ends 7% smaller than in the measured structure from which it began. The calculation leaves out thermal and zero-point expansion."]}, "run_times": {"this_property": ["r²SCAN+rVV10 single point with electric field gradients (80 atoms, 56 k-points): 66 s on 16 vCPUs (Intel Xeon).", "r²SCAN+rVV10 single point (80 atoms, 56 k-points): 2.3 min on 16 vCPUs (Intel Xeon).", "Together these used 55 vCPU-minutes."]}}